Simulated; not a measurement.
{"formula": "LaP2", "space_group": "Cc", "property": "surface energy and band edges", "of": {"face": "(1 1 0)", "terminations": ["P, with 2 P at 0.53 Å beneath it as cut", "P, with LaP at 0.19 Å, P at 0.40 Å and La at 1.36 Å beneath it as cut"]}, "method": {"name": "r²SCAN on a slab", "program": "dft"}, "notes": ["The cut breaks 18.9 La–P (3.03 to 3.25 Å) and 1.4 P–P (2.30 Å) bonds per nm², for the two new faces together.", "The slab's two sides differ, so its energy and stress are their means, and any pair of numbers is in the order of the terminations.", "The slab is bare and stoichiometric. A learned potential (PET-OMat) chose its cut."], "caution": "Some of these results are doubtful; see the notes after them.", "values": {"mean_surface_energy_J_per_m2": null, "ionisation_energy_eV": null, "electron_affinity_eV": null}, "structure": {"cell": {"a": 12.598, "b": 14.034, "c": 8.881, "beta": 134.65}, "sites": [["La", "4a", 0, 0.0376, 0], ["La", "4a", 0.1036, 0.4572, 0.9107], ["La", "4a", 0.1766, 0.2279, 0.7529], ["La", "4a", 0.3802, 0.1919, 0.5569], ["P", "4a", 0.0639, 0.1332, 0.3556], ["P", "4a", 0.2046, 0.3794, 0.3185], ["P", "4a", 0.294, 0.1289, 0.1459], ["P", "4a", 0.3135, 0.0346, 0.9538], ["P", "4a", 0.3213, 0.3722, 0.6552], ["P", "4a", 0.3954, 0.3691, 0.105], ["P", "4a", 0.4619, 0.2443, 0.3068], ["P", "4a", 0.4652, 0.1152, 0.9607]], "relaxed_in": "r²SCAN", "starting_structure": "a measured one from the Crystallography Open Database", "slab": {"atoms": 72, "thickness_A": 22.7, "surface_cell": {"a": 8.88, "b": 9.43, "gamma": 62.0}}}, "ground_state": {"method": "r²SCAN", "program": "dft", "energy_above_hull_meV_per_atom": 0, "magnetic_order": "none"}, "notes_on_the_results": {"notes": ["As cut, the slab has an electric field inside, from a polar cut or from charge that passes between its sides, and it wasn't relaxed. Another termination of this face needn't have one. Such a field tilts a slab's levels, and makes its energy depend on its thickness. So its figures are unreliable, and none is given as a value.", "The remaining notes are on the crystal's structure and ground state.", "At its size, the gap in r²SCAN is typically 20 to 40% too narrow, by our tests, and can be under half the real one."], "on_the_method": {"known_error": "None applies, since it gives no value."}}, "run_times": {"this_property": ["The learned potential PET-OMat, first guess at the structure, which DFT may not use (24 atoms): 8 s on 4 vCPUs (AMD EPYC).", "The learned potential PET-OMat, screening and relaxations of candidate slabs, 5 runs: from 61 s (at most 128 atoms, 1 face) to 4.6 min (at most 128 atoms, 12 faces) on 16 vCPUs, summing to 11 min.", "r²SCAN single point, 31 runs: from 20 s (48 atoms, 4 k-points, cell with vacuum) to 5.7 min (72 atoms, 42 k-points, cell with vacuum) on 16 vCPUs (AMD EPYC), summing to 79 min.", "r²SCAN single point, 5 runs (cell with vacuum): from 5.5 min (120 atoms, 30 k-points) to 9.9 min (144 atoms, 24 k-points) on 32 vCPUs (AMD EPYC), summing to 36 min.", "r²SCAN relaxation in a fixed cell, 10 runs (cell with vacuum): from 84 s (48 atoms, 9 k-points, 8 steps) to 9.0 min (96 atoms, 6 k-points, 14 steps) on 16 vCPUs (AMD EPYC), summing to 45 min.", "r²SCAN single point with band energies, 3 runs (cell with vacuum): from 3.2 min (72 atoms, 16 k-points, bands at 20 k-points) to 8.6 min (144 atoms, 6 k-points, bands at 14 k-points) on 16 vCPUs (AMD EPYC), summing to 20 min.", "r²SCAN single point with band energies, 2 runs (24 atoms, bands at 1 k-point): 39 s (3×3×3 k-mesh) and 55 s (36 k-points) on 4 vCPUs (AMD EPYC).", "r²SCAN single point with band energies (120 atoms, 30 k-points, bands at 14 k-points, cell with vacuum): 7.2 min on 32 vCPUs (AMD EPYC).", "HSE06 single point with band energies (24 atoms, 3×3×3 k-mesh, bands at 1 k-point): 44 s on 32 vCPUs (AMD EPYC).", "HSE06 single point, 2 runs (cell with vacuum): 63 min (72 atoms, 6 k-points) and 2.4 h (96 atoms, 4 k-points) on 32 vCPUs.", "HSE06 single point, 2 runs (48 atoms, cell with vacuum): 22 min (4 k-points) and 90 min (9 k-points) on 16 vCPUs (AMD EPYC).", "Together these used 204 vCPU-hours.", "These runs were for 8 cuts of its faces together."]}}